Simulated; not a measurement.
{"property": "capture of carriers at a defect's level", "host": "Hf₀.₅Zr₀.₅O₂ in hafnia's polar orthorhombic form, with Hf and Zr in alternate (001) planes", "formula": "HfZrO4", "space_group": "Pc", "defect": "N on a site of O next to a vacancy of O", "symbol": "N_O–v_O", "level": "(+2/+1)", "lies_on": "site 3 of O's 4 kinds (2 Hf and 2 Zr at a mean 2.19 Å in the crystal) and site 4 of O's 4 kinds (2 Hf and 2 Zr at a mean 2.19 Å in the crystal)", "method": "Every value is calculated by DFT, and not measured, in our plane-wave PAW DFT code. Each is under its method's name: the screened hybrid HSE06; DD-r²SCAN, which is r²SCAN with a share of 1/ε∞ = 0.205 of unscreened exact exchange; the middle-range hybrid HISS; or plain r²SCAN, whose gap is too narrow. The cell has 144 sites, on r²SCAN's lattice, with one mean-value k-point and smooth cutoffs centred on 510 eV (HSE06 and HISS) and 540 eV (DD-r²SCAN and r²SCAN). Each charge's start came from a search of many sites, shapes and spins in r²SCAN and HSE06, on an earlier build. HSE06 relaxed those starts. To find two states that a downhill path joins, one charge's structure is then given the other charge and relaxed. Each method relaxed both states at those spins, and followed each along the line through the minima, with closed shells kept unpolarised. Lower electronic states were searched for at both minima's structures, and not at the other points. The points take a looser SCF tolerance than the default, which moved a test's energy by under 0.2 meV. Where the carrier leaves its orbital on the defect, the difference of the two curves is extended as a straight line. Levels have Kumagai and Oba's correction (Phys. Rev. B 89, 195205), and count from that method's own band edges. The ions beyond the cell are added, as a second vibration that a point charge displaces, to the relaxation energies, Huang–Rhys factors, light, barriers and cross-sections. Cross-sections follow Alkauskas, Yan and Van de Walle (Phys. Rev. B 90, 075202), on each method's anharmonic curves. All take HSE06's electron–phonon coupling with the bands within 26 meV of the edge, uncorrected for the cell's charge, and a point charge's Sommerfeld factor at HSE06's harmonic mean mass. That analysis is by our own code. There is no spin–orbit coupling, dispersion term, vibrational entropy or narrowing of the gap by vibrations.", "lab_check": {"result": "This kind missed most of the marks that were set before it was compared with measurements. Only its levels passed. The figures are HSE06's, mostly for Si, Ge and GaN, and no gate oxide or silicon nitride was checked.", "levels": "Passed in HSE06 and DD-r²SCAN, and missed in the other two. 55 of 57 were found, and missed by 0.13 eV on average (10% of the gap), and by up to 0.67. DD-r²SCAN's missed by 0.13, HISS's by 0.18 and r²SCAN's by 0.28. Differences within a host missed by 0.14 eV, which is 90% of their mean size, though those over 0.2 eV had the right sign in 93% of pairs. The only three in oxides (Ga₂O₃ and ZnO) were all about 0.4 eV too shallow (34 to 71% of their depth). HSE06's gaps of GaN and AlN are 8% too narrow, and the other hybrids' 5 to 16% too wide. Oxides' gaps may be further off.", "relaxation_energies": "Missed. 20 were too large by 0.17 eV on average (53% of the measured mean), as an offset and not a factor, and the other hybrids' were larger still. In GaN about 0.07 eV of that comes from how the measured ones are defined. Changes within a host were good to 28%, and those over 0.1 eV had the right sign in 96% of pairs. Ten phonon energies were 37% too low, largely as they leave out the ions beyond the cell.", "light": "Missed. All 16 energies were too low, by 0.45 eV on average (17%; DD-r²SCAN's missed by 12% and HISS's by 11%) and by up to 1.3 in ZnO, though changes over 0.2 eV within a host all had the right sign. Ten widths in GaN were within 11% on average, but their order was unreliable.", "cross_sections": "Missed badly. 30 of 44 got a value. The 16 that release under three times their relaxation energy were off by a median factor of 10, and by up to 10⁵. The other 14 were off by a median factor of about 6,000, and by up to 10¹⁰ or more, nearly all too low, as were all 7 at attractive centres.", "barriers": "Missed. The cross-sections' own had a value for only 11, which missed by 0.02 eV on average, or as much as their size. Of the 16 classical barriers on the curves, 8 were under 0.1 eV, and the rest were 0.12 to 2.3 eV. So a high barrier or a small cross-section here doesn't show that the real capture is slow."}, "known_error": "A random sample, of 69 levels of 25 defects, was repeated in HSE06 in a cell about twice as large, at one k-point. In gaps over 2 eV the levels moved by 0.3% of the gap on average, the relaxation energies by 1.5% of their mean and the barriers by 5% of theirs. In narrower gaps those were 1.3%, 7% and 27%, the last mostly in a few cases. Cross-sections typically moved under twofold, but at worst by over 10⁵ (in Ge). By the later, fuller set of those repeats, about one in nine distances between the minima, and one in seven Huang–Rhys factors, moved by 10% or more. Searching 26 crossings in all coordinates changed their barriers by about 20% of their mean, and lowered 5 by over 0.1 eV. In a small cell, VASP's HSE06 repeated 172 sums of the two relaxation energies to 0.3% of their mean in the wider gaps, and to 0.5% in the narrower. In one more it ended in another electronic state, and was 55% higher. A barrier that rests on an extended curve is rough. Searching 61 defects again, with three times the random moves, found a lower state at 7 of their 183 stable charges (4%).", "definitions": "Q is the mass-weighted distance along the straight line from the higher charge's minimum (x = 0) to the lower's (x = 1). A charge's relaxation energy is its energy at the other's structure above its own minimum. Its phonon energy is from the cell's curvature along Q about that minimum, and its Huang–Rhys factor counts the phonons in its relaxation. A barrier on the curves is the least classical energy at which the two states meet, with the carrier at its band's edge. Tunnelling or a crossing off the line can make a real activation energy far lower, and a repulsive centre's field adds to it. Marcus's is (released − λ)²/4λ, for the mean relaxation energy λ, where the two are within twofold. A capture is inverted if it releases more than the final charge's relaxation energy. Light's energies are vertical ones, between the level and that band's edge. They're given where they lie in the gap and both charges keep the carrier on the defect, and don't show that it glows. A width is at half height, for a Gaussian. It takes one vibration along the line for all those in the cell, and so is narrower than they would give wherever soft and stiff ones both take part. A cross-section is for direct capture by many phonons alone, into one final structure, and is the coefficient over √(3kT/m), with the density-of-states mass. It leaves out capture through excited or hydrogen-like states, other vibrations, Auger capture and light, so a real one can be far larger. The carrier is taken to be in its band, though many oxides trap holes by themselves. A host's atom between the sites, with an empty site beside it, has sometimes just swung aside by about 1 Å, with its bonds whole. A small v is a vacancy.", "notes_with_values_in_HSE06_unless_they_name_another_method": ["In this host HSE06 traps a hole with no defect, about 0.35 eV from its band's edge. So a defect binds one only by as much as its level is deeper than that.", "Some of these results are doubtful; see the notes after them."], "band_gap_eV": {"HSE06": 5.62, "DD-r²SCAN": 6.33, "HISS": 6.49, "r²SCAN": 4.47}, "level_above_valence_band_eV": {"HSE06": 1.6, "DD-r²SCAN": 2.05, "HISS": 2.24, "r²SCAN": 0.9}, "distance_between_the_minima_u½Å": {"HSE06": 3.58, "DD-r²SCAN": 3.62, "HISS": 3.73, "r²SCAN": 3.32}, "longest_move_of_an_atom_Å": {"HSE06": 0.25, "DD-r²SCAN": 0.25, "HISS": 0.26, "r²SCAN": 0.22}, "part_of_each_relaxation_energy_from_ions_beyond_the_cell_eV": 0.29, "states": [{"charge": 2, "net_spin_μB": 1, "structure_in_HSE06": "One N lies 0.51 Å from a 4-fold site of O, with 2 Hf at 2.14 to 2.18 Å, 2 Zr at 2.38 to 2.64 Å and 4 O at 2.49 to 2.75 Å. A 4-fold site of O is empty, 2.03 Å from the N. Of the host's other atoms, these have drawn together: Zr–O from 3.23 to 2.48 Å.", "relaxation_energy_eV": {"HSE06": 1.24, "DD-r²SCAN": 1.3, "HISS": 1.41, "r²SCAN": 1.05}, "phonon_energy_meV": {"HSE06": 24, "DD-r²SCAN": 25, "HISS": 25, "r²SCAN": 24}, "Huang_Rhys_factor": {"HSE06": 43.0, "DD-r²SCAN": 45.0, "HISS": 48.0, "r²SCAN": 35.0}}, {"charge": 1, "net_spin_μB": 0, "structure_in_HSE06": "One N lies on a 4-fold site of O, with 2 Hf at 2.09 to 2.16 Å, 2 Zr at 2.18 to 2.32 Å and 1 O at 2.58 Å. A 4-fold site of O is empty, 2.26 Å from the N. Of the host's other atoms, these have drawn together: Zr–O from 3.23 to 2.53 Å.", "relaxation_energy_eV": {"HSE06": 1.37, "DD-r²SCAN": 1.42, "HISS": 1.5, "r²SCAN": 1.24}, "phonon_energy_meV": {"HSE06": 29, "DD-r²SCAN": 29, "HISS": 30, "r²SCAN": 29}, "Huang_Rhys_factor": {"HSE06": 41.0, "DD-r²SCAN": 42.0, "HISS": 45.0, "r²SCAN": 36.0}}], "electron_capture": {"reaction": "N_O–v_O(+2) + e⁻ → N_O–v_O(+1)", "centre": "attractive", "energy_released_eV": {"HSE06": 4.02, "DD-r²SCAN": 4.28, "HISS": 4.25, "r²SCAN": 3.56}, "Marcus's_barrier_eV": {"HSE06": 1.4, "DD-r²SCAN": 1.57, "HISS": 1.35, "r²SCAN": 1.28}, "emitted_light_eV": {"HSE06": 2.64, "DD-r²SCAN": 2.87, "HISS": 2.75, "r²SCAN": 2.32}, "its_width_at_0_K_eV": {"HSE06": 0.53, "DD-r²SCAN": 0.53, "HISS": 0.54, "r²SCAN": 0.52}, "absorbed_light_that_frees_the_carrier_eV": {"HSE06": 5.26, "DD-r²SCAN": 5.59, "HISS": 5.66}, "doubts_on_the_cross_section": "An attractive centre often captures much faster through its hydrogen-like states.", "direct_multiphonon_cross_section_at_300_K_cm²": {"HSE06": "under 1e-24", "DD-r²SCAN": "under 1e-24", "HISS": "under 1e-24", "r²SCAN": 1.5e-24}, "in_HSE06": {"coupling_eV_per_u½Å": 0.017, "coupling_taken_at": "N_O–v_O(+1)", "Sommerfeld_factor_at_300_K": 18.0}}, "hole_capture": {"reaction": "N_O–v_O(+1) + h⁺ → N_O–v_O(+2)", "centre": "repulsive", "energy_released_eV": {"HSE06": 1.6, "DD-r²SCAN": 2.05, "HISS": 2.24, "r²SCAN": 0.9}, "barrier_on_the_curves_eV": {"HSE06": 0.03, "r²SCAN": 0.01}, "Marcus's_barrier_eV": {"HSE06": 0.02, "DD-r²SCAN": 0.09, "HISS": 0.11, "r²SCAN": 0.01}, "emitted_light_eV": {"HSE06": 0.36, "DD-r²SCAN": 0.74, "HISS": 0.83}, "its_width_at_0_K_eV": {"DD-r²SCAN": 0.51, "HISS": 0.53}, "absorbed_light_that_frees_the_carrier_eV": {"HSE06": 2.98, "DD-r²SCAN": 3.46, "HISS": 3.74, "r²SCAN": 2.14}, "doubts_on_the_cross_section": "With the coupling at N_O–v_O(+1) instead, HSE06 gives 2.6e-18 cm².", "direct_multiphonon_cross_section_at_300_K_cm²": {"HSE06": 4.1e-17, "DD-r²SCAN": 3.2e-18, "HISS": 2e-18, "r²SCAN": 6.8e-17}, "its_range_among_the_hybrids_in_decades": 1.3, "in_HSE06": {"coupling_eV_per_u½Å": 0.012, "coupling_taken_at": "N_O–v_O(+2)", "Sommerfeld_factor_at_300_K": 0.016, "coefficient_at_300_K_cm³_per_s": 3e-10, "cross_section_cm²": {"150 K": 1e-17, "450 K": 7.7e-17}, "its_activation_energy_near_300_K_eV": 0.04}}, "agreement_between_methods": {"the_level_lies": {"in the gap's lower half": "HSE06, DD-r²SCAN, HISS and r²SCAN"}, "the_lower_barrier_on_the_curves_is": {"the hole's": "HSE06, DD-r²SCAN, HISS and r²SCAN"}, "the_electron's_capture_is": {"inverted": "HSE06, DD-r²SCAN, HISS and r²SCAN"}, "the_hole's_capture_is": {"inverted": "HSE06, DD-r²SCAN and HISS", "not inverted": "r²SCAN"}, "range_of_λ_among_the_hybrids_as_percent_of_its_mean": 11}, "atoms_in_HSE06": {"orbital_that_takes_the_carrier": "By Löwdin's projections at x = 0.5 and one k-point, which can make like atoms differ, it has 60% on N1 (mostly p) and 7% on O4 (mostly p), and 2% on the half of the atoms that is furthest from the defect.", "bonds_and_near_distances_that_change_most_Å_from_+2_to_+1": ["Zr4–N1 2.643 → 2.315", "Hf1–O9 2.759 → 2.993", "Zr1–N1 2.384 → 2.180", "Hf2–Hf1 3.941 → 3.746", "Zr1–O10 2.165 → 2.280", "Zr4–O11 1.986 → 2.078", "Zr4–O8 2.328 → 2.404", "Zr2–Hf1 3.725 → 3.750"], "shortest_distances_between_a_vacancy's_neighbours_Å": ["Zr–Hf 3.72 → 3.75 (3.48 in the perfect crystal)", "Hf–Zr 3.81 → 3.79 (3.42 in the perfect crystal)", "Hf–Hf 3.94 → 3.75 (3.53 in the perfect crystal)", "Hf–Zr 3.95 → 3.94 (3.48 in the perfect crystal)", "Zr–Zr 4.03 → 4.02 (3.54 in the perfect crystal)", "Zr–Hf 4.19 → 4.19 (3.91 in the perfect crystal)"], "columns": "atom | place at x = 0, in Å from the defect's middle | move to x = 1, in Å | moments at x = 0 and 1, in μB | Bader charges likewise", "nearest_atoms": ["N1 | -0.11 -0.02 -1.01 | 0.05 0.04 -0.24 | 0.70 0.00 | -1.35 -1.79", "Hf1 | -1.29 1.55 -0.15 | 0.10 -0.07 -0.10 | 0.02 0.00 | 2.72 2.69", "Hf2 | 1.64 -1.08 -0.27 | -0.05 0.06 -0.07 | 0.02 0.00 | 2.71 2.69", "O1 | -0.06 0.09 3.33 | -0.01 0.00 0.01 | 0.00 0.00 | -1.41 -1.41", "Zr1 | -1.46 -0.96 -2.73 | 0.06 0.02 0.07 | 0.02 0.00 | 2.72 2.70", "O2 | -0.47 2.29 1.59 | 0.01 -0.03 -0.04 | 0.00 0.00 | -1.39 -1.39", "Zr2 | -1.55 -1.11 2.44 | 0.00 0.01 0.00 | 0.00 0.00 | 2.72 2.71", "O3 | -2.35 0.26 1.07 | 0.06 -0.01 -0.03 | 0.01 0.00 | -1.39 -1.39", "O4 | 0.53 2.39 -1.01 | 0.01 0.14 -0.02 | 0.08 0.00 | -1.34 -1.37", "O5 | 2.65 0.40 1.02 | -0.05 0.03 -0.01 | 0.00 0.00 | -1.41 -1.41", "Zr3 | 1.38 1.65 2.56 | -0.01 0.00 -0.03 | 0.00 0.00 | 2.73 2.72", "Zr4 | 1.20 1.46 -2.77 | -0.06 -0.07 0.07 | 0.02 0.00 | 2.73 2.72", "O7 | -2.77 0.42 -1.47 | 0.00 -0.01 0.00 | 0.00 0.00 | -1.39 -1.38", "O8 | 2.78 0.38 -4.09 | 0.01 -0.03 -0.01 | 0.00 0.00 | -1.38 -1.38", "O9 | -3.10 2.94 1.40 | -0.04 0.04 0.05 | 0.00 0.00 | -1.39 -1.38", "O10 | -3.22 -1.96 -3.50 | -0.02 -0.02 -0.01 | 0.00 0.00 | -1.36 -1.36", "O11 | 2.03 3.08 -3.56 | 0.00 -0.01 0.04 | 0.01 0.00 | -1.35 -1.37"]}, "curves_in_HSE06": {"columns": "x | Q in u½Å | the cell's energy in eV above its own minimum, of N_O–v_O(+2) | of N_O–v_O(+1). Brackets mark a point that the curve leaves out, as one charge's electrons are changing their state there or before it, and a dash one that wasn't obtained.", "points": ["-1.73 | -6.21 | 2.603 | 6.401", "-1.27 | -4.54 | 1.397 | 4.661", "-0.82 | -2.94 | 0.594 | 3.194", "-0.39 | -1.39 | 0.135 | 1.974", "0.00 | 0.00 | 0.000 | 1.087", "0.25 | 0.90 | 0.058 | 0.636", "0.50 | 1.79 | 0.235 | 0.294", "0.75 | 2.69 | 0.535 | 0.077", "1.00 | 3.58 | 0.958 | 0.000", "1.34 | 4.81 | 1.717 | 0.159", "1.66 | 5.93 | (2.406) | 0.623", "1.96 | 7.02 | – | 1.427", "2.26 | 8.10 | – | 2.632"]}, "host_crystal": {"primitive_cell_Å": ["0.0000 5.0511 0.0000", "-0.0077 0.0000 5.0781", "5.2654 0.0000 -0.0080"], "supercell_matrix": [[-2, 1, -1], [1, -2, -1], [-1, -2, 1]], "nearest_image_Å": 12.5, "means_over_directions_in_r²SCAN": {"optical_permittivity": 4.88, "static_permittivity": 23.6, "mean_longitudinal_optical_phonon_meV": 83}, "masses_of_one_band_and_valley_in_HSE06": {"electron": {"density_of_states": 1.8, "harmonic_mean": 1.8}, "hole": {"density_of_states": 2.5, "harmonic_mean": 1.7}}}, "notes_on_the_results": {"notes_with_values_in_HSE06_unless_they_name_another_method": ["N_O–v_O(+2) is never the lowest charge (a negative U), by at least 0.46 eV: +3 and +1 are equal at 1.88 eV from the valence band's edge, though their lowest states and its own aren't all on one kind of site.", "This N_O–v_O(+1) lies 0.17 eV above the lowest that was found at that charge, which lies on site 2 of O's 4 kinds (2 Hf and 1 Zr at a mean 2.11 Å in the crystal) and site 3 of O's 4 kinds (2 Hf and 2 Zr at a mean 2.19 Å in the crystal). The level between the two charges' lowest states, which needs a change of site, is at 1.43 eV from the valence band's edge."]}, "run_times": ["HSE06 relaxation and search for lower electronic states in our DFT code, 4 runs (143 atoms): 28 to 40 s each on one H100.", "HSE06 in our DFT code: both charges' relaxations, the points of both curves, and the searches for lower electronic states (143 atoms): 320 s on one H100.", "HSE06 relaxation of the perfect supercell, and band edges in the primitive cell, in our DFT code (144 atoms): 24 s on one H200.", "HSE06 electron–phonon couplings with the band edges in our DFT code (143 atoms): 136 s on one H100.", "DD-r²SCAN in our DFT code: both charges' relaxations, the points of both curves, and the searches for lower electronic states (143 atoms): 249 s on one H100.", "DD-r²SCAN relaxation of the perfect supercell, and band edges in the primitive cell, in our DFT code (144 atoms): 24 s on one H200.", "HISS in our DFT code: both charges' relaxations, the points of both curves, and the searches for lower electronic states (143 atoms): 282 s on one H100.", "HISS relaxation of the perfect supercell, and band edges in the primitive cell, in our DFT code (144 atoms): 34 s on one H200.", "r²SCAN in our DFT code: both charges' relaxations, the points of both curves, and the searches for lower electronic states (143 atoms): 913 s on 32 vCPUs (AMD EPYC 9755).", "r²SCAN relaxation of the perfect supercell, and band edges in the primitive cell, in our DFT code (144 atoms): 17 s on 32 vCPUs (AMD EPYC)."]}